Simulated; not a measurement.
{"formula": "GaAl2Te3", "space_group": "C2/m", "property": "refractive index and optical absorption", "method": {"name": "r²SCAN+rVV10 by independent particles, moved to HSE06's gap, without excitons, local fields, phonons or spin–orbit coupling", "program": "dft", "known_error": "In our tests on 54 crystals with direct gaps over 1.2 eV, it missed the refractive index measured below the gap by 3% on average, while Abbe numbers were about a quarter too high, and absorption near the edge was often only half the measured."}, "notes": ["Local fields would lower the index and the absorption most for light polarised perpendicular to its layers. In our tests on four layered semiconductors, that index less the one within the layers was 0.2 to 0.6 too high, so a large birefringence may be half the real one, and a small one many times too small or of the wrong sign. If p, d or f levels of Te form a band edge, spin–orbit coupling mixes them, which can brighten a weak or forbidden transition, though not one that parity forbids, and can shrink the spread between polarisations.", "The onsets share the error of HSE06's gap. In our tests on 150 semiconductors to which it gave 1 to 4 eV, HSE06 missed the measured gap by 0.3 eV on average, and was up to about 1 eV too narrow in ionic ones.", "Coordinates of k are in the reciprocal axes of the conventional cell.", "The remaining notes are on the crystal's structure and ground state.", "The gap in r²SCAN+rVV10 is typically 20 to 30% too narrow, by our tests."], "caution": "Some of these results are doubtful; see the notes after them.", "structure": {"cell": {"a": 17.83, "b": 4.091, "c": 10.64, "beta": 105.42}, "sites": [["Ga", "4i", 0.1438, 0, 0.4163], ["Al", "4i", 0.2448, 0, 0.2966], ["Al", "4i", 0.4352, 0, 0.9126], ["Te", "4i", 0.1559, 0, 0.0535], ["Te", "4i", 0.1571, 0, 0.673], ["Te", "4i", 0.4546, 0, 0.6713]], "relaxed_in": "r²SCAN+rVV10", "starting_structure": "a calculated one from the Open Quantum Materials Database"}, "values": {"refractive_index_at_long_wavelengths": 2.8, "electronic_permittivity": 7.83, "refractive_index_at_589_nm": 3.15, "refractive_index_at_589_nm_by_polarisation": {"at 35° from c": 3.11, "along b": 3.13, "at 51° from a": 3.2}, "birefringence_at_long_wavelengths": 0.103, "birefringence_at_589_nm": 0.09, "abbe_number": null, "onset_of_direct_absorption_at_1_per_μm_eV": 2.26, "onset_above_band_gap_eV": 0.29, "onset_of_direct_absorption_at_10_per_μm_eV": 3.05, "direct_absorption_at_589_nm_per_μm": 0.49, "efficiency_of_an_ideal_solar_cell_0.5_μm_thick_by_direct_absorption_percent": 16.5}, "ground_state": {"method": "r²SCAN+rVV10", "program": "dft", "energy_above_hull_meV_per_atom": 2, "magnetic_order": "none"}, "notes_on_the_results": {"notes": ["Every transition is moved up by 0.36 eV, which makes the least direct gap 2.02 eV, as in HSE06. The band gap in HSE06 is 1.97 eV, and without phonons nothing is absorbed between the two.", "The transition across r²SCAN+rVV10's least direct gap, at a point near k = (1.02, 0, −0.29), is weak: its Kane energy 2|p|²/m is 0.13 eV, as a mean over polarisations. The first transition at that point whose mean Kane energy is 1 eV or more lies 0.32 eV higher.", "Some polarisation reaches 1 per μm at 2.06 eV, and at 2.69 eV all of them do, a spread of 0.63 eV. The first polarisation lies along a and the last along b, 90° apart.", "Up to 9 eV, the mean ε₂, smoothed, has a peak of 19 at 4.7 eV.", "Light of 589 nm lies above the direct gap, so the index there is the real part of a complex one, which we haven't tested and which can change fast with the wavelength. The mean index rises by 0.3049 from 656 to 486 nm, for an Abbe number of 7.0, which doesn't count, since the crystal absorbs at or near those wavelengths.", "Sunlight (AM1.5G) offers 15.2 mA/cm² above the band gap of 1.97 eV, of which a film 500 nm thick on a mirror, with no reflection at its front, absorbs 10.8. With only the radiative loss of a perfect absorber with that gap, a film's efficiency would be 16.5%.", "Spin–orbit coupling, which is left out, narrows the least direct gap by 0.06 eV, and may move the onsets by as much."]}, "run_times": {"this_property": ["HSE06 single point with band energies (12 atoms, 36 k-points, bands at 7 k-points): 21 s on 16 vCPUs (AMD EPYC).", "r²SCAN+rVV10 single point with independent-particle optics, 2 runs (12 atoms, 60 k-points): 43 s (1 k-point for the optics, 24 empty bands) and 11 min (66 empty bands) on 4 vCPUs (AMD EPYC).", "Together these used 51 vCPU-minutes."]}}